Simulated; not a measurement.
{"formula": "GaIr2O6", "space_group": "P321", "property": "altermagnetism and spin splitting", "method": {"name": "r²SCAN", "program": "dft", "known_error": "Its classing of a given order agreed with a second analysis for all 137 antiferromagnets in our tests, so it is as sure as the calculated order and structure."}, "notes": ["These values belong to the calculated collinear order, which may well not be the real one, and another order would have others.", "The values leave out spin–orbit coupling.", "The remaining notes are on the crystal's structure and ground state.", "Without a U, r²SCAN can turn an insulating oxide or halide with moments into a metal.", "The magnetic orders were compared without spin–orbit coupling, which is strong on Ir, and can change which is lowest.", "r²SCAN can give a metal moments that are too large, or that the real one lacks, and can choose the wrong order."], "caution": "The crystal's structure or ground state is in some doubt; see the notes after the results.", "structure": {"cell": {"a": 8.649, "c": 4.251}, "sites": [["Ga", "1a", 0, 0, 0], ["Ga", "2d", "1/3", "2/3", 0.4941], ["Ir", "3e", 0.3465, 0, 0], ["Ir", "3f", 0.6804, 0, 0.5], ["O", "6g", 0.103, 0.221, 0.2366], ["O", "6g", 0.1133, 0.572, 0.2524], ["O", "6g", 0.2164, 0.4465, 0.7359]], "relaxed_in": "r²SCAN", "starting_structure": "a calculated one from the Alexandria database"}, "values": {"is_altermagnet": false, "largest_spin_moment_within_a_sphere_μB": 0.54}, "ground_state": {"method": "r²SCAN", "program": "dft", "energy_above_hull_meV_per_atom": 72, "magnetic_order": "antiferromagnetic", "kind_of_order_is_decided_in_this_method": false}, "notes_on_the_results": {"notes": ["In the calculated order, spins are opposed in 2/9 of the Ir1–Ir2 pairs at 3.59 Å and in none of the Ir1–Ir1 pairs at 4.25 Å. An element's sites are numbered as they come in the structure. The real crystal's pattern can be another.", "It isn't an altermagnet, since a translation takes one spin's atoms to the other's, which makes the two spins' bands the same at every k-point. None of the orders that were searched is one.", "The remaining notes are on the crystal's structure and ground state.", "The magnetic order is undecided, since the lowest states are too close to rank with confidence.", "Spin–orbit coupling takes the ground state's largest spin moment from 0.54 to 0.32 μB."]}}